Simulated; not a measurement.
{"property": "how strain changes a hop's barrier", "host": "rock-salt MgO", "formula": "MgO", "defect": "an interstitial Ga", "symbol": "Ga_i", "method": "Plane-wave PAW DFT, in a supercell of 160 sites with one k-point away from Γ, Gaussian smearing of 0.01 eV and no symmetry, at 0 K and without vibrations, dispersion or spin–orbit coupling. The starts are the lowest form and the highest saddle of the lowest path for long-range travel that a search with elastic bands had found in r²SCAN, without strain and with an older build. r²SCAN relaxed the atoms to 0.005 eV/Å without strain, and to 0.01 at each strain of the series. The saddle, to twice those forces, came from a minimum-mode search that tested its curvature and order once but not its ends, and was mostly followed by relaxations across that mode and our own Newton steps along it. HSE06 and PBEsol each moved the atoms again, without strain. Each method has its own lattice and elastic constants, and its cutoff's middle is 570 eV in r²SCAN, 510 eV in HSE06 and 510 eV in PBEsol. Each relaxed cell was searched for lower electronic states. A strained one starts from the unstrained structure and magnetic order, so another form may come lower under strain. Dipoles come from the stress less the perfect supercell's, averaged over the defect's own symmetry. Charged formation energies have Kumagai and Oba's correction, with r²SCAN's static permittivity and its slope in the strain. Their dipoles take the band edge's own slope, in place of the program's estimated offset. A barrier is a plain difference of energies.", "known_error": "This kind missed its check against measurements. The main methods missed five measured migration volumes, all small, by 93% of their mean size on average. Only one was in a host with a gap, germanium, where r²SCAN has the right sign but over twice the size. No saddle's anisotropy was checked. A migration volume can depend on the supercell's size, mostly in oxides and Ge. In r²SCAN a larger supercell changed 13 of 77 migration volumes by over 10% and 0.5 Å³, with a median of 19% among those. Ten of them were among the 32 in oxides, and two among the five in Ge.", "definitions": "Strain and stress are positive in tension. The conventional cell's a lies along x and its b in the plane of x and y, and tensors are listed as xx, yy, zz, yz, xz and xy. The elastic dipole is minus the formation energy's slope in the strain, with the atoms' chemical potentials fixed. The relaxation volume is that energy's slope in the pressure, where 1 Å³ is 6.24 meV/GPa. It's the crystal's change of volume at a fixed number of sites. An atom's listed neighbours are only its nearest, and may leave out bonds that are over about a tenth longer. A charged defect's values depend on where its electrons go, and have the Fermi level tied to the valence band's top unless they name the conduction band. Where a strain splits either edge, dipoles and slopes take its mean. The barrier is the saddle's energy over the lowest form's, which needn't lie beside it, and leaves out the defect's formation. The migration dipole is the saddle's less the mean over the lowest form's orientations, and a positive migration volume means that pressure raises the barrier. Under biaxial strain the crystal is a film on the named plane with a free face, and under uniaxial stress a bar along the named direction with free sides, both by linear elasticity. Slopes are for the printed orientation under each equivalent plane or direction. The series takes at each sign the one that lowers the energy most, as if the defect could turn, and does so for the form and the saddle separately, so it gives the easiest copy of this hop, which needn't be enough for long-range travel. The barrier's slopes hold only while a strain splits the lowest form's orientations by less than kT.", "notes": ["Another saddle on the path lay within 0.15 eV of this one, and could become the highest under strain.", "This charge needn't be the stable one at a given Fermi level."], "host_crystal": {"space_group": "Fm-3m", "a_b_c_Å": {"r²SCAN": [4.204, 4.204, 4.204], "HSE06": [4.202, 4.202, 4.202], "PBEsol": [4.215, 4.215, 4.215]}, "volume_per_atom_Å3": {"r²SCAN": 9.29, "HSE06": 9.27, "PBEsol": 9.36}, "bulk_modulus_GPa": {"r²SCAN": 167, "HSE06": 167, "PBEsol": 157}, "elastic_constants_in_r²SCAN_GPa": {"C11": 310, "C12": 95, "C44": 157}, "band_gap_eV": {"r²SCAN": 5.69, "HSE06": 6.55, "PBEsol": 4.62}, "gap_under_pressure_meV_per_GPa": {"r²SCAN": 61.2, "HSE06": 64.5, "PBEsol": 61.0}}, "lowest_form": {"charge": 1, "net_spin_μB": 0, "structure_in_r²SCAN": {"point_group_within_0.1_Å": "3m", "in_words": "One Ga has 3 O at 1.93 Å, 1 Mg at 2.17 Å and 3 Mg at 2.59 to 2.60 Å, and lies 0.75 Å from a site of Mg, which in the perfect crystal has 6 neighbours at a mean 2.10 Å. One Mg lies between the sites, with 3 O at 1.88 Å, 1 O at 2.11 Å, 1 Ga at 2.17 Å and 3 Mg at 2.32 Å. The host's other largest moves are Mg by 0.34 Å, Mg by 0.33 Å and Mg by 0.33 Å.", "nearest_atoms_Å": ["Mg 0.63 0.63 0.63", "Ga -0.63 -0.63 -0.63", "O -0.14 2.17 -0.15", "O -0.14 -0.14 2.16", "O 2.17 -0.14 -0.14", "O -2.50 -0.30 -0.30", "O -0.30 -0.30 -2.50", "O -0.30 -2.51 -0.30", "O 1.84 1.84 1.84", "Mg 2.13 -0.31 2.12", "Mg 2.13 2.13 -0.32", "Mg -0.31 2.13 2.13", "Mg -2.44 -0.20 -2.44", "Mg -0.20 -2.44 -2.44", "Mg -2.44 -2.44 -0.20"]}, "Bader_charges_and_volumes_in_r²SCAN": "Ga +0.58 e and 13.0 Å³; Mg +1.65 e and 4.1 Å³; the perfect host's Mg +1.74 e and 4.4 Å³; the perfect host's O -1.74 e and 14.1 Å³", "elastic_dipole_eV": {"r²SCAN": [30.7, 30.7, 30.7, 4.5, 4.5, 4.5], "HSE06": [30.7, 30.7, 30.7, 4.6, 4.6, 4.6], "PBEsol": [29.4, 29.4, 29.4, 3.9, 3.9, 3.9]}, "relaxation_volume_Å3": {"r²SCAN": 29.5, "HSE06": 29.5, "PBEsol": 29.9}, "relaxation_volume_with_the_Fermi_level_at_the_conduction_band_Å3": {"r²SCAN": 39.3, "HSE06": 39.8, "PBEsol": 39.7}}, "saddle": {"charge": 1, "net_spin_μB": 0, "structure_in_r²SCAN": {"point_group_within_0.1_Å": "mm2", "in_words": "One Ga has 2 O at 1.87 Å, 1 Mg at 2.15 Å and 1 Mg at 2.53 Å, and lies 0.70 Å from a site of Mg, which in the perfect crystal has 6 neighbours at a mean 2.10 Å. One Mg lies between the sites, with 2 O at 1.81 Å, 1 Ga at 2.15 Å and 1 Mg at 2.19 Å. The host's other largest moves are Mg by 0.66 Å, O by 0.35 Å and O by 0.35 Å.", "nearest_atoms_Å": ["Mg -0.76 0.00 0.76", "Ga 0.76 0.00 -0.76", "O -2.16 0.00 -0.40", "O 0.39 0.00 2.17", "O 0.41 0.00 -2.60", "O 2.59 0.00 -0.40", "Mg -2.30 0.00 2.31", "Mg 2.54 0.00 -2.55"]}, "Bader_charges_and_volumes_in_r²SCAN": "Ga +0.60 e and 12.7 Å³; Mg +1.64 e and 4.4 Å³", "elastic_dipole_eV": {"r²SCAN": [39.0, 23.1, 39.0, 0.0, -5.4, 0.0], "HSE06": [39.1, 23.2, 39.1, 0.0, -5.2, 0.0], "PBEsol": [37.5, 21.5, 37.5, 0.0, -5.0, 0.0]}, "relaxation_volume_Å3": {"r²SCAN": 32.4, "HSE06": 32.5, "PBEsol": 32.7}, "relaxation_volume_with_the_Fermi_level_at_the_conduction_band_Å3": {"r²SCAN": 42.2, "HSE06": 42.8, "PBEsol": 42.5}}, "hop": {"largest_moves_between_its_ends": "Mg by (0.0, 1.6, 0.0) Å and Ga by (0.0, -0.9, 0.0) Å", "barrier_eV": {"r²SCAN": 1.35, "HSE06": 1.32, "PBEsol": 1.21}, "migration_dipole_eV": {"r²SCAN": [8.3, -7.6, 8.3, 0.0, -5.4, 0.0], "HSE06": [8.5, -7.5, 8.5, 0.0, -5.2, 0.0], "PBEsol": [8.1, -7.9, 8.1, 0.0, -5.0, 0.0]}, "migration_volume_Å3": {"r²SCAN": 2.9, "HSE06": 3.0, "PBEsol": 2.8}, "slopes_of_the_barrier": {"meV_per_%_of_biaxial_strain": {"(0 0 1), (1 0 0)": {"r²SCAN": 43, "HSE06": 44, "PBEsol": 48}, "(0 1 0)": {"r²SCAN": -213, "HSE06": -217, "PBEsol": -210}}, "meV_per_%_of_strain_under_uniaxial_stress": {"[1 1 0], [1 -1 0], [0 1 1], [0 1 -1]": {"r²SCAN": 21, "HSE06": 21, "PBEsol": 23}, "[1 0 -1]": {"r²SCAN": -157, "HSE06": -158, "PBEsol": -151}, "[1 0 1]": {"r²SCAN": -45, "HSE06": -49, "PBEsol": -46}}}, "classical_rates_with_an_assumed_prefactor_of_1e13_per_s": {"at_400_°C": {"log10_of_hops_per_s": {"r²SCAN": 2.9, "HSE06": 3.1, "PBEsol": 4.0}, "factor_at_1_GPa_of_pressure": {"r²SCAN": 0.73, "HSE06": 0.72, "PBEsol": 0.74}, "range_of_the_methods_in_decades": 1.1}}}, "agreement_of_the_methods": "Each of the defect's volumes and slopes has 3 methods. Of the 10 that aren't close to zero, they agree on every sign, and their range is a median 4% of the largest size.", "series_in_r²SCAN": {"hydrostatic_pressure": {"volume_change_%": [-1.5, 0.0, 1.5], "pressure_GPa": [2.58, 0.0, -2.42], "lowest_form": {"mean_distance_from_Ga_to_its_3_nearest_O_Å": [1.925, 1.932, 1.938]}, "saddle": {"mean_distance_from_Ga_to_its_2_nearest_O_Å": [1.864, 1.871, 1.878]}, "barrier_eV": [1.4, 1.354, 1.309]}, "biaxial_strain_on_(0 0 1)_unless_another_is_named": {"strain_%": [-2.0, -1.0, 0.0, 1.0, 2.0], "stress_GPa": [-7.88, -3.7, 0.0, 3.26, 6.12], "volume_change_per_unit_strain": 1.39, "lowest_form": {"mean_distance_from_Ga_to_its_3_nearest_O_Å": [1.92, 1.926, 1.932, 1.938, 1.944]}, "saddle": {"plane": ["(0 0 1)", "(0 0 1)", null, "(0 1 0)", "(0 1 0)"], "mean_distance_from_Ga_to_its_2_nearest_O_Å": [1.876, 1.872, 1.871, 1.892, 1.915]}, "barrier_eV": [1.227, 1.3, 1.354, 1.154, 0.98]}, "uniaxial_stress_along_[1 1 0]_unless_another_is_named": {"strain_%": [-1.0, 0.0, 1.0], "stress_GPa": [-3.4, 0.0, 3.19], "volume_change_per_unit_strain": 0.66, "lowest_form": {"direction": ["[1 -1 0]", null, "[1 1 0]"], "mean_distance_from_Ga_to_its_3_nearest_O_Å": [1.925, 1.932, 1.931]}, "saddle": {"direction": ["[1 1 0]", null, "[1 0 -1]"], "mean_distance_from_Ga_to_its_2_nearest_O_Å": [1.871, 1.871, 1.873]}, "barrier_eV": [1.379, 1.354, 1.251]}}, "run_times": ["r²SCAN relaxation and search for lower states of the perfect supercell, in the DFT code (160 atoms): 104 s on 8 vCPUs (AMD EPYC).", "r²SCAN relaxation and search for lower states, in the DFT code (161 atoms): 169 s on 8 vCPUs (Intel Xeon).", "r²SCAN relaxations and searches for lower states under strain of the perfect supercell, in the DFT code, 6 runs (160 atoms): 143 to 324 s each on 8 vCPUs (AMD EPYC).", "r²SCAN relaxations and searches for lower states under strain, in the DFT code (161 atoms): 1,861 s on 8 vCPUs (Intel Xeon).", "r²SCAN saddle search and search for lower states, in the DFT code (161 atoms): 562 s on 8 vCPUs (AMD EPYC).", "r²SCAN saddle searches and searches for lower states under strain, in the DFT code (161 atoms): 3,252 s on 8 vCPUs (Intel Xeon).", "HSE06 relaxation and search for lower states of the perfect supercell, in the DFT code (160 atoms): 27 s on one H100.", "HSE06 relaxation and search for lower states, in the DFT code (161 atoms): 579 s on 16 vCPUs (AMD EPYC).", "HSE06 saddle search and search for lower states, in the DFT code (161 atoms): 570 s on 16 vCPUs (AMD EPYC).", "PBEsol relaxation and search for lower states of the perfect supercell, in the DFT code (160 atoms): 60 s on 8 vCPUs (AMD EPYC).", "PBEsol relaxation and search for lower states, in the DFT code (161 atoms): 86 s on 8 vCPUs (AMD EPYC).", "PBEsol saddle search and search for lower states, in the DFT code (161 atoms): 92 s on 8 vCPUs (AMD EPYC)."]}